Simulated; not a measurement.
{"formula": "Mn6OF11", "space_group": "Cm", "property": "magnetic ordering temperature, exchange couplings and magnons", "method": {"name": "r²SCAN+U (U = 1.7 eV on Mn) fit to collinear orders' energies, with a classical Monte Carlo", "program": "The DFT code and UppASD 6.0.2", "known_error": "On oxides and fluorides with a U it was mostly too low, and came within a quarter of the measured ordering temperature for 7 of 9 in our first test but only 1 of 11 in a second, where it gave 0.1 to 2 times the measured one, and it was far too high for a ferromagnetic iodide."}, "notes": ["The couplings are from the energies of collinear orders, with the relaxed crystal held. 158 runs were made, in cells of up to 36 atoms. The k-meshes have 36 to 72 points.", "In a ferrimagnet the Curie–Weiss temperature describes only the susceptibility far above the transition, and says little about the transition itself.", "The Curie–Weiss temperature is much rougher than an ordering temperature, and can have the wrong sign where couplings compete.", "A coupling's neighbours are the number of such pairs that an atom of its first site has, on average.", "With a U the couplings and magnons may still be too strong. Classical spins order too low, which can hide that in the temperature.", "An element's sites are numbered as they come in the structure.", "The remaining notes are on the crystal's structure and ground state.", "In our tests on five chlorides and bromides, the gap in r²SCAN with a U was up to 1.5 eV too narrow. We have tested no fluoride, whose gap may be several eV too narrow.", "r²SCAN+U can choose the wrong magnetic order, or give one to a crystal that really has none."], "structure": {"cell": {"a": 9.39, "b": 6.897, "c": 7.513, "beta": 109.56}, "sites": [["Mn", "2a", 0, 0, 0], ["Mn", "2a", 0.0031, 0, 0.469], ["Mn", "2a", 0.3152, 0, 0.323], ["Mn", "2a", 0.3309, 0, 0.8152], ["Mn", "2a", 0.6614, 0, 0.1443], ["Mn", "2a", 0.669, 0, 0.6349], ["O", "2a", 0.0909, 0, 0.288], ["F", "2a", 0.2311, 0, 0.0215], ["F", "2a", 0.438, 0, 0.6157], ["F", "2a", 0.5509, 0, 0.3421], ["F", "2a", 0.7628, 0, 0.9338], ["F", "2a", 0.908, 0, 0.6724], ["F", "4b", 0.1621, 0.1929, 0.6383], ["F", "4b", 0.3328, 0.3098, 0.3214], ["F", "4b", 0.498, 0.1979, 0.9751]], "relaxed_in": "r²SCAN+U (U = 1.7 eV on Mn)", "starting_structure": "a calculated one from the Alexandria database"}, "values": {"curie_temperature_K": 38, "mean_field_temperature_K": 196, "curie_weiss_temperature_K": 33, "model_keeps_the_order": true, "magnon_bandwidth_meV": 52, "spin_wave_stiffness_meV_Å2": 25, "exchange_stiffness_pJ_per_m": 0.39, "mean_spins_with_what_they_induce_μB": {"Mn1": 5.0, "Mn2": 4.0, "Mn3": 5.0, "Mn4": 5.0, "Mn5": 5.0, "Mn6": 5.0}, "chief_couplings": [{"pair": "Mn1–Mn3", "distance_Å": 3.14, "neighbours": 1, "spins": "parallel", "J_meV": -6.2}, {"pair": "Mn1–Mn3", "distance_Å": 4.86, "neighbours": 2, "spins": "parallel", "J_meV": -0.36}, {"pair": "Mn1–Mn3", "distance_Å": 6.69, "neighbours": 1, "spins": "parallel", "J_meV": -0.8}, {"pair": "Mn4–Mn5", "distance_Å": 3.26, "neighbours": 1, "spins": "parallel", "J_meV": 1.0}, {"pair": "Mn4–Mn5", "distance_Å": 6.61, "neighbours": 1, "spins": "parallel", "J_meV": -0.15}, {"pair": "Mn2–Mn4", "distance_Å": 3.3, "neighbours": 1, "spins": "opposed", "J_meV": 2.7}, {"pair": "Mn2–Mn4", "distance_Å": 5.77, "neighbours": 2, "spins": "opposed", "J_meV": 0.7}, {"pair": "Mn2–Mn4", "distance_Å": 6.61, "neighbours": 1, "spins": "opposed", "J_meV": 3.7}, {"pair": "Mn2–Mn5", "distance_Å": 3.32, "neighbours": 1, "spins": "opposed", "J_meV": 1.8}, {"pair": "Mn2–Mn5", "distance_Å": 4.74, "neighbours": 2, "spins": "opposed", "J_meV": 0.14}, {"pair": "Mn2–Mn5", "distance_Å": 5.9, "neighbours": 2, "spins": "opposed", "J_meV": 0.1}, {"pair": "Mn2–Mn5", "distance_Å": 6.85, "neighbours": 1, "spins": "opposed", "J_meV": 0.26}, {"pair": "Mn2–Mn5", "distance_Å": 7.37, "neighbours": 1, "spins": "opposed", "J_meV": 0.48}, {"pair": "Mn3–Mn6", "distance_Å": 3.36, "neighbours": 1, "spins": "parallel", "J_meV": -0.6}, {"pair": "Mn3–Mn6", "distance_Å": 4.63, "neighbours": 2, "spins": "parallel", "J_meV": -0.42}, {"pair": "Mn3–Mn6", "distance_Å": 7.2, "neighbours": 1, "spins": "parallel", "J_meV": -0.16}, {"pair": "Mn1–Mn6", "distance_Å": 3.39, "neighbours": 1, "spins": "parallel", "J_meV": -0.6}, {"pair": "Mn1–Mn6", "distance_Å": 5.66, "neighbours": 2, "spins": "parallel", "J_meV": 0.19}, {"pair": "Mn1–Mn6", "distance_Å": 6.51, "neighbours": 1, "spins": "parallel", "J_meV": -0.7}, {"pair": "Mn2–Mn3", "distance_Å": 3.46, "neighbours": 1, "spins": "parallel", "J_meV": 33.8}, {"pair": "Mn2–Mn3", "distance_Å": 3.86, "neighbours": 2, "spins": "parallel", "J_meV": 1.2}, {"pair": "Mn2–Mn3", "distance_Å": 6.1, "neighbours": 1, "spins": "parallel", "J_meV": 0.4}, {"pair": "Mn2–Mn3", "distance_Å": 6.18, "neighbours": 1, "spins": "parallel", "J_meV": 0.15}, {"pair": "Mn1–Mn2", "distance_Å": 3.51, "neighbours": 1, "spins": "parallel", "J_meV": 36.8}, {"pair": "Mn1–Mn2", "distance_Å": 4.0, "neighbours": 1, "spins": "parallel", "J_meV": 3.3}, {"pair": "Mn1–Mn2", "distance_Å": 5.96, "neighbours": 2, "spins": "parallel", "J_meV": 0.24}, {"pair": "Mn3–Mn4", "distance_Å": 3.65, "neighbours": 1, "spins": "opposed", "J_meV": -2.4}, {"pair": "Mn3–Mn4", "distance_Å": 3.87, "neighbours": 1, "spins": "opposed", "J_meV": -2.9}, {"pair": "Mn5–Mn6", "distance_Å": 3.66, "neighbours": 1, "spins": "opposed", "J_meV": -2.0}, {"pair": "Mn5–Mn6", "distance_Å": 3.85, "neighbours": 1, "spins": "opposed", "J_meV": -2.6}, {"pair": "Mn5–Mn6", "distance_Å": 6.01, "neighbours": 2, "spins": "opposed", "J_meV": -0.08}, {"pair": "Mn1–Mn5", "distance_Å": 3.69, "neighbours": 1, "spins": "opposed", "J_meV": -2.5}, {"pair": "Mn1–Mn5", "distance_Å": 3.78, "neighbours": 2, "spins": "opposed", "J_meV": -2.1}, {"pair": "Mn2–Mn6", "distance_Å": 3.74, "neighbours": 1, "spins": "parallel", "J_meV": 1.0}, {"pair": "Mn2–Mn6", "distance_Å": 3.82, "neighbours": 2, "spins": "parallel", "J_meV": -0.35}, {"pair": "Mn2–Mn6", "distance_Å": 6.0, "neighbours": 1, "spins": "parallel", "J_meV": 0.18}, {"pair": "Mn1–Mn4", "distance_Å": 3.8, "neighbours": 1, "spins": "opposed", "J_meV": -3.2}, {"pair": "Mn1–Mn4", "distance_Å": 3.86, "neighbours": 2, "spins": "opposed", "J_meV": -2.5}, {"pair": "Mn1–Mn4", "distance_Å": 5.87, "neighbours": 1, "spins": "opposed", "J_meV": -0.18}, {"pair": "Mn3–Mn5", "distance_Å": 3.81, "neighbours": 2, "spins": "opposed", "J_meV": -1.3}, {"pair": "Mn3–Mn5", "distance_Å": 3.91, "neighbours": 1, "spins": "opposed", "J_meV": -1.7}, {"pair": "Mn4–Mn6", "distance_Å": 3.83, "neighbours": 2, "spins": "opposed", "J_meV": -2.0}, {"pair": "Mn4–Mn6", "distance_Å": 3.85, "neighbours": 1, "spins": "opposed", "J_meV": -3.0}, {"pair": "Mn1–Mn1", "distance_Å": 5.83, "neighbours": 4, "spins": "parallel", "J_meV": -0.23}, {"pair": "Mn3–Mn3", "distance_Å": 6.9, "neighbours": 2, "spins": "parallel", "J_meV": -0.6}]}, "ground_state": {"method": "r²SCAN+U", "program": "dft", "energy_above_hull_meV_per_atom": 28, "magnetic_order": "ferrimagnetic"}, "notes_on_the_results": {"notes": ["They are fitted to E = −Σ J e·e over pairs of unit vectors, so a positive J favours parallel spins. There are 81 couplings, out to 7.5 Å, which take in those of longer bonds. Of the couplings, 36 are too small to tell from none, and taken as none. The fit misses the energies by 0.12 meV per spin, where those energies span 38 meV per spin.", "All of one atom's couplings add up to: Mn1 +46.2, Mn2 +67.1, Mn3 +35.7, Mn4 +13.8, Mn5 +13.5, Mn6 +9.68 meV. In such a sum each counts as positive where it favours this order. In the model, parallel spins lie 8.6 meV per spin above this order, with the structure held.", "In the model this order is stable against every small turn, so no spiral, canting or other order lies lower.", "The magnons are from linear spin-wave theory without anisotropy. Their stiffness is the geometric mean of three principal values that run from 12 to 41 meV Å².", "With the same couplings, quantum spins that all had one S would have mean-field and Curie–Weiss temperatures (S + 1)/S times as large as these classical ones. But the model's moments differ in size, and if the real spins do too, no such factor holds.", "The remaining notes are on the crystal's structure and ground state.", "Another structure of this formula, one from the Materials Project in space group P-1, lies 17 meV per atom below the crystal."]}, "run_times": {"this_property": ["r²SCAN+U single point, 158 runs (spin-polarised): from 12 s (18 atoms, 72 k-points) to 76 s (36 atoms, 56 k-points) on 16 vCPUs (AMD EPYC), summing to 80 min.", "UppASD, classical Heisenberg Monte Carlo temperature scan with the model's ground state and spin waves (6 spins and 60 couplings per cell, supercells of some thousands of spins): 31 s on 16 vCPUs (AMD EPYC).", "Together these used 22 vCPU-hours."]}}